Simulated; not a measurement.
{"material": "amorphous SiO₂/largely crystalline HfO₂ with an oxide layer of 75% Pb and 25% Cs", "family": "dipole layers between amorphous silica and largely crystalline hafnia", "design": {"dopant": "Cs", "codopant": "Pb", "share": 75}, "added_cations_1e14_per_cm2": {"Cs": 1.81, "Pb": 5.44}, "method": "Learned potentials made this structure. NEP89 quenched the two films, and PET-MAD relaxed them, and then, with every mass set to 25 u, melted the middle of the stack at 5000 K, held it at 3200 K for 4.5 ps, cooled it to 1400 K in 9 ps and then to 100 K, and relaxed it. r²SCAN at 500 eV (PAW, Γ point, dipole correction) then relaxed it for up to 12 steps, towards 0.12 eV/Å. Atoms tagged 0 stayed where the potentials put them, and those tagged 2 moved as one body. The undoped stacks' and crystalline oxides' values were calculated beforehand in the DFT code, with the same PAW files. A threshold shift is the vacuum step of a blank, which is the same stack with a layer of HfO₂, less this stack's.", "check_against_measurements": "This method missed its check: for six elements, differences between mean shifts were 0.32 V off, where 0.25 was allowed and predicting no change gives 0.44. That supports a large change's direction, and not its size. The other quantities are unchecked. No measured shift was compared for Cs. No measured shift was compared for Pb.", "limits": "There is no silicon channel, gate metal or fixed charge, and the layer was put at the interface by hand. The potentials have no explicit long-range electrostatics. PET-MAD's energies favour large dipoles more than r²SCAN's do, so it probably exaggerates differences between layers. The slab's free faces can set its gap. The melt's height is fixed by an assumed volume for each oxide, which the added thickness mostly repeats.", "note": "This is one small glass. Its step scatters from glass to glass by 0.6 to 1.2 V, depending on the layer, so only the mean of many is a prediction. A state's shares are as the DFT code divides it among the atoms, and another division would give other shares.", "zero_of_the_shifts": "The blank only adds HfO₂ to HfO₂, which should shift nothing, yet its vacuum step lies 0.26 ± 0.05 V from that of the stack with no layer, for an unknown cause. So the zero of these shifts is unsure by about that much, and those from the blank were mostly more negative than the measured ones.", "threshold_shift_of_all_cells_V": {"mean": -1.32, "standard_error": 0.08, "cells": 127, "mean_from_the_stack_with_no_layer": -1.052}, "r2SCAN": {"vacuum_step_hafnia_less_silica_eV": -0.002, "slab_gap_eV": 3.009, "highest_filled_state_shares": {"O": 0.87, "Si": 0.0, "Hf": 0.03, "Cs": 0.0, "Pb": 0.1}, "lowest_empty_state_shares": {"O": 0.33, "Si": 0.0, "Hf": 0.04, "Cs": 0.06, "Pb": 0.57}, "threshold_shift_V": -0.967, "largest_force_left_eV_per_angstrom": 0.111, "dopants": {"Cs": {"effective_coordination_number": 7.33, "oxygen_bond_angstrom": 3.281, "share_of_its_oxygens_on_Si": 0.76, "share_of_its_oxygens_on_Hf": 0.24}, "Pb": {"effective_coordination_number": 2.81, "oxygen_bond_angstrom": 2.233, "share_of_its_oxygens_on_Si": 0.23, "share_of_its_oxygens_on_Hf": 0.77}}, "Si_O_Si_bridges": 46, "oxygens_on_one_Si": 4, "O_O_bonds": 0}, "structure_from_the_learned_potentials": {"cell_angstrom": [10.5, 10.5, 30.0], "elements": "O O O Si O O Si O O Si Si Si O O Si Si O Si O Si O Si Si Si O O Si O Si O O O Si Si O O Si O O Si O O Si O O O O O O O O O O Si O Si Si O O Si O O O O O O O O Si O O O O Hf Hf O O O O O O O O Hf Hf O O Hf O O O Hf O O O O Hf Hf O O O O Hf O Hf O O O Hf O Hf Hf O O O O O Hf Hf Hf O O O Hf Hf O O Hf O Hf O O O Hf O Hf O O O O Hf O Hf O Cs O Pb Cs Pb Pb O O Pb O O Pb O Pb O", "tags": "011011110011110001000010000011011101011110111101000011001110011110001010212112212221211212111111112222111222212212111221122122111222221121122211111111111111111", "positions_angstrom": [[9.99, 1.163, 5.387], [6.739, 1.417, 10.798], [5.136, 8.185, 13.293], [6.334, 0.602, 7.177], [10.066, 8.31, 9.372], [9.226, 5.173, 11.678], [0.194, 4.639, 11.211], [0.328, 9.476, 11.423], [8.33, 4.993, 7.88], [7.31, 4.896, 9.144], [0.022, 1.929, 9.351], [4.232, 8.556, 9.859], [8.182, 9.736, 10.755], [0.89, 5.536, 10.058], [10.016, 8.405, 7.768], [2.273, 7.023, 6.997], [2.165, 5.665, 6.099], [8.017, 6.28, 11.498], [5.89, 4.426, 8.463], [10.462, 2.546, 6.176], [2.137, 4.033, 8.168], [7.879, 7.685, 5.954], [4.075, 3.39, 11.23], [8.198, 4.75, 6.263], [9.816, 9.944, 7.267], [5.176, 10.099, 6.625], [4.969, 8.501, 6.847], [7.59, 0.715, 6.159], [7.058, 2.916, 11.437], [7.447, 6.279, 9.968], [8.616, 7.689, 7.391], [3.963, 1.909, 10.602], [2.673, 4.757, 13.259], [9.492, 8.769, 10.806], [2.608, 6.528, 8.522], [7.736, 3.71, 10.153], [9.007, 10.452, 5.942], [3.285, 3.364, 12.656], [3.386, 4.561, 10.332], [7.709, 0.531, 9.885], [2.58, 0.104, 11.797], [3.49, 7.952, 6.403], [5.041, 6.896, 12.353], [8.887, 7.632, 11.78], [9.07, 1.323, 9.638], [4.905, 0.725, 12.902], [8.546, 9.016, 5.19], [1.173, 4.79, 12.518], [6.987, 0.029, 8.542], [0.841, 7.789, 7.046], [8.214, 6.169, 5.42], [1.482, 3.083, 5.816], [4.574, 7.297, 10.831], [4.138, 0.556, 11.51], [6.249, 7.796, 6.109], [5.566, 3.624, 7.064], [2.286, 5.162, 9.311], [6.625, 6.246, 12.382], [1.127, 0.761, 9.658], [2.477, 4.132, 6.584], [10.492, 2.224, 7.759], [5.615, 3.705, 11.557], [4.85, 9.892, 10.582], [2.603, 8.967, 9.78], [3.864, 5.874, 12.899], [5.664, 2.043, 7.377], [4.088, 3.887, 6.436], [4.992, 8.235, 8.436], [1.654, 10.037, 10.599], [6.736, 4.058, 6.016], [2.488, 4.69, 14.831], [9.41, 3.754, 5.833], [3.602, 0.415, 22.796], [9.189, 0.414, 20.711], [2.19, 5.672, 23.281], [2.518, 3.914, 19.235], [2.6, 0.493, 19.143], [8.811, 2.173, 24.76], [8.812, 9.169, 24.762], [2.486, 5.686, 21.138], [1.075, 0.422, 22.996], [6.326, 3.923, 22.996], [0.753, 9.173, 24.808], [6.485, 5.587, 19.283], [10.106, 0.421, 24.388], [0.208, 3.124, 10.508], [2.659, 7.38, 19.154], [2.191, 9.171, 23.281], [7.764, 3.827, 19.194], [8.812, 5.673, 24.763], [5.38, 0.463, 19.107], [9.123, 3.933, 20.664], [7.723, 2.161, 21.207], [10.253, 2.148, 20.817], [7.727, 5.638, 21.114], [5.269, 3.806, 19.093], [3.979, 7.429, 20.685], [6.449, 2.214, 19.63], [8.854, 7.416, 22.803], [3.561, 9.169, 24.754], [8.854, 0.417, 22.805], [0.752, 2.172, 24.809], [1.258, 9.121, 19.39], [6.668, 5.761, 17.285], [1.244, 5.638, 19.441], [6.327, 0.424, 22.995], [3.601, 3.919, 22.798], [1.073, 3.922, 22.993], [4.854, 7.422, 24.383], [10.268, 5.643, 20.921], [7.442, 9.173, 23.289], [2.189, 2.173, 23.28], [1.452, 5.759, 17.362], [6.0, 2.172, 24.809], [5.002, 5.66, 20.798], [7.721, 9.221, 21.019], [1.431, 2.155, 17.25], [4.854, 0.421, 24.381], [10.106, 3.921, 24.387], [1.25, 2.259, 19.357], [5.003, 2.162, 21.038], [1.076, 7.421, 22.995], [6.327, 7.423, 22.998], [3.877, 3.929, 20.686], [4.854, 3.921, 24.382], [6.001, 5.671, 24.81], [10.267, 9.187, 20.926], [6.508, 9.171, 19.351], [7.916, 7.292, 19.167], [7.441, 2.173, 23.288], [3.559, 2.17, 24.751], [3.561, 5.673, 24.753], [0.754, 5.67, 24.807], [10.106, 7.421, 24.387], [2.458, 2.144, 21.12], [9.197, 7.385, 20.707], [3.603, 7.417, 22.796], [7.909, 0.717, 19.109], [2.479, 9.184, 21.079], [8.851, 3.92, 22.805], [7.441, 5.672, 23.29], [6.001, 9.174, 24.809], [3.912, 0.419, 20.702], [10.498, 0.3, 18.981], [5.868, 3.93, 14.986], [0.018, 3.95, 19.057], [2.987, 7.277, 16.891], [10.41, 1.62, 13.293], [6.508, 9.854, 13.279], [0.744, 4.103, 16.18], [0.111, 7.432, 19.165], [5.377, 7.506, 19.097], [8.972, 0.307, 17.234], [7.844, 2.787, 12.784], [1.729, 9.171, 17.31], [2.938, 0.533, 16.917], [5.016, 9.204, 20.908], [8.26, 7.155, 16.939], [7.389, 9.22, 17.411]]}, "structure_after_r2SCAN": {"cell_angstrom": [10.5, 10.5, 30.0], "elements": "O O O Si O O Si O O Si Si Si O O Si Si O Si O Si O Si Si Si O O Si O Si O O O Si Si O O Si O O Si O O Si O O O O O O O O O O Si O Si Si O O Si O O O O O O O O Si O O O O Hf Hf O O O O O O O O Hf Hf O O Hf O O O Hf O O O O Hf Hf O O O O Hf O Hf O O O Hf O Hf Hf O O O O O Hf Hf Hf O O O Hf Hf O O Hf O Hf O O O Hf O Hf O O O O Hf O Hf O Cs O Pb Cs Pb Pb O O Pb O O Pb O Pb O", "tags": "011011110011110001000010000011011101011110111101000011001110011110001010212112212221211212111111112222111222212212111221122122111222221121122211111111111111111", "positions_angstrom": [[9.99, 1.163, 5.387], [6.757, 1.407, 10.79], [5.156, 8.22, 13.32], [6.334, 0.602, 7.177], [10.084, 8.285, 9.362], [9.232, 5.152, 11.659], [0.188, 4.628, 11.159], [0.363, 9.46, 11.398], [8.33, 4.993, 7.88], [7.31, 4.896, 9.144], [0.03, 1.904, 9.345], [4.265, 8.583, 9.868], [8.202, 9.695, 10.728], [0.856, 5.524, 9.992], [10.016, 8.405, 7.768], [2.273, 7.023, 6.997], [2.165, 5.665, 6.099], [8.041, 6.283, 11.499], [5.89, 4.426, 8.463], [10.462, 2.546, 6.176], [2.137, 4.033, 8.168], [7.879, 7.685, 5.954], [4.097, 3.404, 11.228], [8.198, 4.75, 6.263], [9.816, 9.944, 7.267], [5.176, 10.099, 6.625], [4.969, 8.501, 6.847], [7.59, 0.715, 6.159], [7.083, 2.905, 11.411], [7.46, 6.271, 9.971], [8.616, 7.689, 7.391], [3.977, 1.919, 10.618], [2.694, 4.816, 13.195], [9.519, 8.755, 10.797], [2.608, 6.528, 8.522], [7.756, 3.688, 10.114], [9.007, 10.452, 5.942], [3.324, 3.403, 12.66], [3.384, 4.567, 10.325], [7.72, 0.501, 9.895], [2.611, 0.094, 11.792], [3.49, 7.952, 6.403], [5.084, 6.948, 12.365], [8.957, 7.605, 11.776], [9.089, 1.283, 9.636], [4.899, 0.758, 12.93], [8.546, 9.016, 5.19], [1.206, 4.806, 12.419], [6.987, 0.029, 8.542], [0.841, 7.789, 7.046], [8.214, 6.169, 5.42], [1.482, 3.083, 5.816], [4.63, 7.338, 10.836], [4.173, 0.565, 11.528], [6.249, 7.796, 6.109], [5.566, 3.624, 7.064], [2.284, 5.162, 9.307], [6.662, 6.283, 12.388], [1.154, 0.754, 9.646], [2.477, 4.132, 6.584], [10.492, 2.224, 7.759], [5.646, 3.715, 11.513], [4.87, 9.927, 10.564], [2.633, 8.965, 9.769], [3.899, 5.908, 12.843], [5.664, 2.043, 7.377], [4.088, 3.887, 6.436], [4.992, 8.235, 8.436], [1.688, 10.033, 10.59], [6.736, 4.058, 6.016], [2.389, 4.826, 14.738], [9.41, 3.754, 5.833], [3.209, 1.05, 21.93], [8.747, 1.032, 19.858], [1.797, 6.307, 22.415], [2.08, 4.546, 18.354], [2.141, 1.109, 18.313], [8.418, 2.808, 23.895], [8.42, 9.804, 23.896], [2.076, 6.327, 20.26], [0.682, 1.058, 22.13], [5.933, 4.559, 22.13], [0.36, 9.808, 23.942], [6.067, 6.223, 18.449], [9.713, 1.057, 23.522], [0.216, 3.108, 10.477], [2.212, 8.023, 18.281], [1.798, 9.807, 22.416], [7.343, 4.428, 18.326], [8.418, 6.309, 23.897], [4.918, 1.109, 18.215], [8.707, 4.558, 19.791], [7.315, 2.777, 20.335], [9.832, 2.773, 19.946], [7.315, 6.289, 20.208], [4.851, 4.449, 18.228], [3.549, 8.055, 19.813], [6.015, 2.836, 18.782], [8.461, 8.052, 21.938], [3.168, 9.805, 23.888], [8.461, 1.053, 21.939], [0.359, 2.808, 23.943], [0.823, 9.752, 18.548], [6.373, 6.367, 16.467], [0.802, 6.283, 18.581], [5.934, 1.06, 22.13], [3.208, 4.554, 21.932], [0.68, 4.557, 22.127], [4.461, 8.057, 23.517], [9.839, 6.281, 20.047], [7.049, 9.808, 22.423], [1.796, 2.808, 22.415], [0.898, 6.46, 16.519], [5.607, 2.808, 23.944], [4.586, 6.293, 19.949], [7.3, 9.866, 20.154], [0.9, 2.668, 16.442], [4.461, 1.056, 23.516], [9.713, 4.557, 23.521], [0.824, 2.884, 18.527], [4.59, 2.799, 20.177], [0.683, 8.056, 22.129], [5.934, 8.059, 22.132], [3.449, 4.568, 19.813], [4.461, 4.557, 23.516], [5.608, 6.307, 23.944], [9.865, 9.824, 20.103], [6.063, 9.784, 18.467], [7.476, 8.042, 18.296], [7.048, 2.808, 22.422], [3.166, 2.805, 23.886], [3.168, 6.308, 23.887], [0.361, 6.306, 23.942], [9.713, 8.056, 23.521], [2.058, 2.787, 20.25], [8.771, 8.046, 19.849], [3.21, 8.053, 21.931], [7.447, 1.298, 18.238], [2.081, 9.809, 20.216], [8.458, 4.556, 21.939], [7.048, 6.308, 22.424], [5.608, 9.81, 23.943], [3.498, 1.048, 19.841], [10.024, 0.891, 18.137], [5.792, 4.048, 14.881], [-0.415, 4.577, 18.172], [2.477, 7.91, 16.01], [10.495, 1.57, 13.196], [6.472, 9.927, 13.587], [0.266, 4.654, 15.489], [-0.347, 8.085, 18.307], [4.932, 8.111, 18.211], [8.556, 0.944, 16.399], [7.888, 2.798, 12.746], [1.252, 9.83, 16.446], [2.52, 1.155, 16.11], [4.617, 9.83, 20.008], [7.918, 7.777, 16.105], [6.841, 9.867, 16.395]]}, "run_times": ["melt and quench of 2 cells with the learned potential PET-MAD, 64 runs (159 atoms): 3,173 to 6,071 s each on 4 vCPUs (AMD EPYC).", "r²SCAN relaxation, 127 runs (159 atoms): 117 to 1,198 s each on 16 vCPUs (AMD EPYC, Intel Xeon).", "HSE06 single point, 4 runs (159 atoms): 474 to 796 s each on 16 vCPUs (AMD EPYC, Intel Xeon)."]}